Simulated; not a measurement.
{"series": "Displacing an atom A, bonded to 4 X, in crystals AX of the zinc blende structure, with the kick's direction fixed (about 3° off [1 1 1], 3° from pointing at a bonded neighbour)", "what_changes": "the crystal", "about": "These values are gathered from the members' own records, and the series may have further members that aren't given here. A pair of members is compared in the methods that have both. The methods disagree on it if two put it in opposite orders, each by more than any stated margin, and it's otherwise too close to tell if one is within that margin. Signs are counted likewise. A percentage is null where the mean size is within the margin. Agreement between methods doesn't show that they're right.", "quantities": [{"quantity": "the threshold displacement energy for any lasting damage, in eV", "methods_and_checks": ["Molecular dynamics in r²SCAN, in VASP, from rest, in cells of about 140 to 200 atoms. The damage may be among any of the crystal's elements, and not only the struck one. In tetrahedral semiconductors this method passed its check against measurements. It sets r²SCAN's least threshold for a vacancy and an interstitial, over 10 to 16 directions, against one study's least threshold for each atom, as measured by irradiation with electrons: Si in Si, 10.4 against 12.9 eV (−19%, Loferski and Rappaport, Phys. Rev. 111, 432 (1958)); Ge in Ge, 9.52 against 14.5 eV (−34%, Loferski and Rappaport, Phys. Rev. 111, 432 (1958)); C in diamond, 31.1 against 35 eV (−11%, Phys. Rev. B 14, 3690 (1976)); C in SiC (3C), 18 against 21 eV (−14%, Limoge, C. R. Physique 9, 370 (2008)); As in GaAs, 10.4 against 10 eV (+4%, Barry et al., IEEE Trans. Nucl. Sci. 37, 1726 (1990)); P in InP, 10.4 against 8 eV (+30%, Massarani and Bourgoin, Phys. Rev. B 34, 2470 (1986)); Ga in GaN, 23.7 against 19 eV (+25%, IEEE Trans. Nucl. Sci. (2002)). The median error is 19%, against a pass mark of 25%. Of the 13 pairs whose measured values differ by a factor of 1.5 or more, 11 are in the right order, against a mark of 80%, and the error in their log ratios is 32% of those ratios' size, against a mark of 50%. Our rule for an empty site was changed after InP's first results had been seen. That is 7 of the 14 atoms that were planned, and the rest were left out for their cost and their little use in chips. Indium in InP wasn't among them, as its two measurements disagree (3 to 4 eV, and 6.7), but our 10.4 eV is at least 55% over both, and with 6.7 the pairs' order would just miss its mark. Our damage may be among any element and has to last only a picosecond or less, whereas a measurement is put down to one element, and sees only defects that last far longer."], "members": [{"member": "Al in AlAs", "r²SCAN": 23.7}, {"member": "Al in AlSb", "r²SCAN": 12.5}, {"member": "B in BN", "note": "The site that is emptied is one of N.", "r²SCAN": 37.4, "RPBE": 34.2}, {"member": "Ga in GaP", "note": "The site that is emptied is one of P.", "r²SCAN": 13.7}, {"member": "Ga in GaSb", "note": "At 13.1 eV a Ga–Sb distance fell to 1.77 Å, where these PAW files put two free atoms' energy 0.4 eV (3% of the kick) under that with all electrons. At 14.3 eV a Ga–Sb distance fell to 1.75 Å, where these PAW files put two free atoms' energy 0.5 eV (4% of the kick) under that with all electrons.", "r²SCAN": 13.7}, {"member": "In in InP", "r²SCAN": 11.4}, {"member": "Si in SiGe", "note": "This ordered crystal stands in for the alloy in chips, which is random.", "r²SCAN": 15.0}]}, {"quantity": "the threshold displacement energy for a vacancy and an interstitial, in eV", "methods_and_checks": ["Molecular dynamics in r²SCAN, in VASP, from rest, in cells of about 140 to 200 atoms. The damage may be among any of the crystal's elements, and not only the struck one. In tetrahedral semiconductors this method passed its check against measurements. It sets r²SCAN's least threshold for a vacancy and an interstitial, over 10 to 16 directions, against one study's least threshold for each atom, as measured by irradiation with electrons: Si in Si, 10.4 against 12.9 eV (−19%, Loferski and Rappaport, Phys. Rev. 111, 432 (1958)); Ge in Ge, 9.52 against 14.5 eV (−34%, Loferski and Rappaport, Phys. Rev. 111, 432 (1958)); C in diamond, 31.1 against 35 eV (−11%, Phys. Rev. B 14, 3690 (1976)); C in SiC (3C), 18 against 21 eV (−14%, Limoge, C. R. Physique 9, 370 (2008)); As in GaAs, 10.4 against 10 eV (+4%, Barry et al., IEEE Trans. Nucl. Sci. 37, 1726 (1990)); P in InP, 10.4 against 8 eV (+30%, Massarani and Bourgoin, Phys. Rev. B 34, 2470 (1986)); Ga in GaN, 23.7 against 19 eV (+25%, IEEE Trans. Nucl. Sci. (2002)). The median error is 19%, against a pass mark of 25%. Of the 13 pairs whose measured values differ by a factor of 1.5 or more, 11 are in the right order, against a mark of 80%, and the error in their log ratios is 32% of those ratios' size, against a mark of 50%. Our rule for an empty site was changed after InP's first results had been seen. That is 7 of the 14 atoms that were planned, and the rest were left out for their cost and their little use in chips. Indium in InP wasn't among them, as its two measurements disagree (3 to 4 eV, and 6.7), but our 10.4 eV is at least 55% over both, and with 6.7 the pairs' order would just miss its mark. Our damage may be among any element and has to last only a picosecond or less, whereas a measurement is put down to one element, and sees only defects that last far longer."], "members": [{"member": "Al in AlAs", "r²SCAN": 23.7}, {"member": "Al in AlSb", "r²SCAN": 12.5}, {"member": "B in BN", "note": "The site that is emptied is one of N.", "r²SCAN": 37.4}, {"member": "Ga in GaP", "note": "The site that is emptied is one of P.", "r²SCAN": 13.7}, {"member": "Ga in GaSb", "note": "At 13.1 eV a Ga–Sb distance fell to 1.77 Å, where these PAW files put two free atoms' energy 0.4 eV (3% of the kick) under that with all electrons. At 14.3 eV a Ga–Sb distance fell to 1.75 Å, where these PAW files put two free atoms' energy 0.5 eV (4% of the kick) under that with all electrons.", "r²SCAN": 13.7}, {"member": "In in InP", "r²SCAN": 11.4}, {"member": "Si in SiGe", "note": "This ordered crystal stands in for the alloy in chips, which is random.", "r²SCAN": 15.0}]}, {"quantity": "the energy stored in the relaxed damage that the weakest damaging kick leaves, in eV", "methods_and_checks": ["Single points in VASP, without spin, on the damage that r²SCAN's molecular dynamics left, relaxed in r²SCAN. The members' damage may be of different kinds. These energies haven't been checked against measurements."], "members": [{"member": "Al in AlAs", "r²SCAN": 11.23, "PBEsol": 9.51, "RPBE": 9.98, "HSE06": 11.15}, {"member": "Al in AlSb", "r²SCAN": 4.65, "PBEsol": 3.82, "RPBE": 3.89, "HSE06": 4.94}, {"member": "B in BN", "note": "The site that is emptied is one of N.", "r²SCAN": 14.63, "PBEsol": 13.96, "RPBE": 14.38, "HSE06": 14.51}, {"member": "Ga in GaP", "note": "The site that is emptied is one of P.", "r²SCAN": 7.16, "PBEsol": 6.12, "RPBE": 6.21, "HSE06": 7.21}, {"member": "Ga in GaSb", "note": "At 13.1 eV a Ga–Sb distance fell to 1.77 Å, where these PAW files put two free atoms' energy 0.4 eV (3% of the kick) under that with all electrons. At 14.3 eV a Ga–Sb distance fell to 1.75 Å, where these PAW files put two free atoms' energy 0.5 eV (4% of the kick) under that with all electrons.", "r²SCAN": 4.07, "PBEsol": 3.17, "RPBE": 3.14, "HSE06": 4.66}, {"member": "In in InP", "r²SCAN": 7.54, "PBEsol": 6.54, "RPBE": 6.99, "HSE06": 7.59}, {"member": "Si in SiGe", "note": "This ordered crystal stands in for the alloy in chips, which is random.", "r²SCAN": 6.92, "PBEsol": 5.37, "RPBE": 5.5, "HSE06": 7.13}], "agreement": {"margin": 0.2, "all methods": {"on_each_member's_sign": {"agree": 7, "disagree": 0}, "on_each_pair's_order": {"agree": 20, "disagree": 0, "too_close_to_tell": 1}}, "PBEsol against r²SCAN": {"on_each_member's_sign": {"agree": 7, "disagree": 0}, "on_each_pair's_order": {"agree": 21, "disagree": 0}, "mean_difference": -1.1, "mean_absolute_difference_as_percent_of_the_mean_size": 13.7, "mean_absolute_difference_in_changes_between_members_as_percent_of_their_mean_size": 10.4}, "RPBE against r²SCAN": {"on_each_member's_sign": {"agree": 7, "disagree": 0}, "on_each_pair's_order": {"agree": 21, "disagree": 0}, "mean_difference": -0.873, "mean_absolute_difference_as_percent_of_the_mean_size": 10.9, "mean_absolute_difference_in_changes_between_members_as_percent_of_their_mean_size": 11.2}, "HSE06 against r²SCAN": {"on_each_member's_sign": {"agree": 7, "disagree": 0}, "on_each_pair's_order": {"agree": 20, "disagree": 0, "too_close_to_tell": 1}, "mean_difference": 0.141, "mean_absolute_difference_as_percent_of_the_mean_size": 2.5, "mean_absolute_difference_in_changes_between_members_as_percent_of_their_mean_size": 6.7}}}]}